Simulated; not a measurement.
{"formula": "Sr2Fe2Si2C", "space_group": "C2/m", "property": "magnetocrystalline anisotropy and orbital moments", "method": {"name": "r²SCAN with spin–orbit coupling, in the projected form, by second variation, summed by tetrahedra", "program": "dft", "known_error": "On 20 ferromagnetic metals in our tests, given their measured structures and orders, it had the measured easy direction for 16 and the anisotropy constant within a factor of two for 10, but another order can reverse its sign. r²SCAN has no unique form for spins that can tilt. On 60 random magnets with small cells, in the DFT code but with smearing, older PAW data and coarser k-meshes, the spin–orbit part in its multicollinear form, which we trust less, differed from the projected form's by a median of 21%, and had the other sign for 6. In the projected form, second variation came within 10% of self-consistent runs for 56 of the 58 of those that had both."}, "notes": ["The anisotropy is for 0 K, and includes the dipolar energy. We haven't tested the orbital moments against measurements.", "The remaining notes are on the crystal's structure and ground state.", "r²SCAN puts the magnetic metals Cr, Fe and Co too low in energy beside many of their compounds, so one that has been made can seem unstable, most of all where that element is among its competing phases.", "r²SCAN can give a metal moments that are too large, or that the real one lacks, and can choose the wrong order."], "values": {"anisotropy_constant_MJ_per_m3": 0.094, "anisotropy_energy_meV_per_magnetic_atom": 0.039, "easy_axis": "[1 0 −0.03]", "hard_axis": "b", "direction_is_clear_of_the_k_point_error": true, "orbital_moments_μB": {"spins along [1 0 −0.03]": {"Fe": 0.045, "Si": -0.002}, "spins along [0.40 0 1]": {"Fe": 0.02, "Si": -0.001}}}, "structure": {"cell": {"a": 11.116, "b": 4.065, "c": 7.305, "beta": 127.08}, "sites": [["Sr", "4i", 0.4416, 0, 0.6931], ["Fe", "4i", 0.1855, 0, 0.0775], ["Si", "4i", 0.2001, 0, 0.7766], ["C", "2a", 0, 0, 0]], "relaxed_in": "r²SCAN", "starting_structure": "a calculated one, made by putting other elements into a structure from the Materials Project or the Crystallography Open Database and relaxing it with the learned potential PET-OMat"}, "ground_state": {"method": "r²SCAN", "program": "dft", "energy_above_hull_meV_per_atom": 106, "magnetic_order": "antiferromagnetic"}, "notes_on_the_results": {"notes": ["In the calculated order, spins are opposed in all of the Fe–Fe pairs at 3.07 Å and in all at 3.56 Å. The real crystal's pattern can be another.", "Spin–orbit coupling is added to the collinear state by second variation. In r²SCAN the spin moments within atomic spheres are Fe ±1.28 μB.", "The easiest direction is [1 0 −0.03]. Spins along [0.40 0 1] cost 0.0386 meV per magnetic atom more, and along b, the hardest, 0.1342. The barrier between the first two is K = 0.094 MJ/m³, to within about 0.036 from the k-points and how they are summed.", "In meV per magnetic atom, the energy along [0.40 0 1] less that along [1 0 −0.03] is made of +0.0358 from spin–orbit coupling in second variation with smearing, +0.0078 from removing the smearing and −0.0050 from the dipolar fields between the atoms (without a sample's shape). Half the change in each element's spin–orbit energy is Sr +0.0078, Fe +0.0274, Si +0.0008, C −0.0004. That splits what two elements cause together equally between them, and would add up to the first part if second order were exact.", "Orbital moments are means over a site's atoms, projected on orthogonalised (Löwdin) atomic orbitals, in second variation, and positive where parallel to the atom's spin.", "The dipolar part is summed over the spin density of the run without spin–orbit coupling. It leaves out each atom's field on itself, taking an atom to be all the points that lie nearest to it. With touching spheres as the atoms, it would be −0.006 meV per magnetic atom, in place of −0.005.", "In its projected form, r²SCAN sees the spin density only along the direction that is being tested, so a tilt of the spins away from that direction has no exchange field.", "The finest k-mesh has 8,100 points. The directions' energies are summed on it by tetrahedra, which have no smearing but converge more slowly with the k-mesh. The density, the spin and orbital moments and the elements' shares have a Gaussian smearing of 0.1 eV. The PAW data and the cutoff, of 561 eV, are the defaults of the DFT code."]}, "run_times": {"this_property": ["r²SCAN single point (7 atoms, 300 k-points, spin-polarised): 72 s on 4 vCPUs (Intel Xeon).", "NumPy and SciPy, dipolar sum over the spin density: 6 s on 4 vCPUs (Intel Xeon).", "r²SCAN single point with force-theorem magnetic anisotropy, continued from the converged state, 2 runs (7 atoms, 300 k-points, spin-polarised): 12 min (2,400-point k-mesh for the non-self-consistent bands) and 41 min (8,100-point k-mesh for the non-self-consistent bands) on 4 vCPUs (Intel Xeon).", "Together these used 3.6 vCPU-hours."]}}